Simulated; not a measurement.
{"formula": "C6H8N2S4", "space_group": "P2_1/c", "property": "refractive index and optical absorption", "method": {"name": "r²SCAN+rVV10 by independent particles, moved to HSE06's gap, without excitons, local fields, phonons or spin–orbit coupling", "program": "dft", "known_error": "In our tests on three crystals of molecules or rare-gas atoms the refractive index was 6 to 9% too high, partly because their relaxed cells are denser than the measured ones."}, "notes": ["Local fields, which are strong in a molecule or a molecular ion, would lower the index most along its bonds, and can halve the birefringence.", "The onsets rest on HSE06's gap, which is too narrow in such crystals, and leave out excitons, which lower a real edge and so take back much of that error, or reverse it. In our two tests, that gap lay 0.3 and 0.4 eV above the measured edge of absorption.", "Coordinates of k are in the reciprocal axes of the conventional cell.", "The remaining notes are on the crystal's structure and ground state.", "In a crystal of molecules, the gap in r²SCAN+rVV10 was typically 35 to 45% narrower than by G₀W₀ in our tests."], "values": {"refractive_index_at_long_wavelengths": 1.96, "electronic_permittivity": 3.85, "refractive_index_at_589_nm": 2.05, "refractive_index_at_589_nm_by_polarisation": {"nearly perpendicular to the ab plane": 1.9, "at 3° from a": 2.06, "along b": 2.17}, "birefringence_at_long_wavelengths": 0.206, "birefringence_at_589_nm": 0.268, "abbe_number": 14, "onset_of_direct_absorption_at_1_per_μm_eV": 3.77, "onset_above_band_gap_eV": 0.24, "onset_of_direct_absorption_at_10_per_μm_eV": 3.77, "direct_absorption_at_589_nm_per_μm": 0, "efficiency_of_an_ideal_solar_cell_0.5_μm_thick_by_direct_absorption_percent": 0.3}, "structure": {"cell": {"a": 6.224, "b": 7.547, "c": 10.236, "beta": 107.78}, "sites": [["C", "4e", 0.0186, 0.1011, 0.3085], ["C", "4e", 0.2452, 0.0303, 0.3066], ["C", "4e", 0.3196, 0.1693, 0.9447], ["H", "4e", 0.0636, 0.6779, 0.2837], ["H", "4e", 0.0945, 0.4954, 0.1808], ["H", "4e", 0.2366, 0.5245, 0.7065], ["H", "4e", 0.31, 0.5694, 0.8864], ["N", "4e", 0.3989, 0.0254, 0.009], ["S", "4e", 0.0682, 0.2423, 0.4585], ["S", "4e", 0.4437, 0.2137, 0.3372]], "relaxed_in": "r²SCAN+rVV10", "starting_structure": "a measured one from the Crystallography Open Database"}, "ground_state": {"method": "r²SCAN+rVV10", "program": "dft", "energy_above_hull_meV_per_atom": 248, "magnetic_order": "none"}, "notes_on_the_results": {"notes": ["Every transition is moved up by 0.78 eV, which makes the least direct gap 3.77 eV, as in HSE06. The band gap in HSE06 is 3.53 eV, and without phonons nothing is absorbed between the two.", "The transition across r²SCAN+rVV10's least direct gap, at a point near k = (0, 0.4, 0), is weak: its Kane energy 2|p|²/m is 0.41 eV, as a mean over polarisations. The first transition at that point whose mean Kane energy is 1 eV or more lies 0.06 eV higher. But absorption is strong just above that gap, so the transition across the least direct gap doesn't describe the edge.", "Some polarisation reaches 1 per μm at 3.77 eV, and at 4.01 eV all of them do, a spread of 0.24 eV. The first polarisation lies at 38° from a and the last at 22° from c, 88° apart.", "Up to 11 eV, the mean ε₂, smoothed by 0.1 eV, has 6 peaks, of which the lowest in energy and the most prominent are 8.0 at 3.9 eV, 1.9 at 4.6 eV, 2.3 at 6.8 eV and 4.9 at 8.9 eV.", "The remaining notes are on the crystal's structure and ground state.", "Its volume ends 6% smaller than in the measured structure from which it began. The calculation leaves out thermal and zero-point expansion."]}, "run_times": {"this_property": ["HSE06 single point with band energies (40 atoms, 24 k-points, bands at 5 k-points): 25 s on 16 vCPUs (AMD EPYC).", "r²SCAN+rVV10 single point with independent-particle optics (40 atoms, 40 k-points, 171 bands, k·p interpolation between the k-points): 22 s on 16 vCPUs (AMD EPYC).", "r²SCAN+rVV10 single point with independent-particle optics (40 atoms, 40 k-points, 1 k-point for the optics, 59 empty bands): 20 s on 16 vCPUs (AMD EPYC).", "Together these used 18 vCPU-minutes."]}}